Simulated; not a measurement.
{"formula": "CaCu(SeO3)2", "space_group": "C2/c", "property": "dielectric response", "method": {"name": "r²SCAN finite displacements for the vibrations and the Born charges, by forces and Berry phases, and HSE06 perturbation theory for the electronic permittivity, at 0 K, in its magnetic order and averaged over that order's domains", "program": "dft", "known_error": "In our tests of this method on magnetic insulators in which HSE06 gave a value, most of them with a U, the electronic permittivity was typically 5% from the measured one (12 crystals, whose mean errors reached 10%), and the static one typically 7% (15, many measured at room temperature, whose mean errors reached 21%)."}, "notes": ["Perturbation theory here doesn't take r²SCAN with spin, so the electronic permittivity is HSE06's, on the same structure.", "The indices and the reflectance, at normal incidence, hold well below the gap and above the vibrations, and the polarisability is by Clausius and Mossotti's relation. A single permittivity is a mean over directions, and the single index and the reflectance follow from the mean electronic permittivity. The principal indices are listed lowest first, and the birefringence is their spread.", "Tensors have x along a and y in the plane of a and b, and a Born tensor is that of the atom at its site's listed position, with a row for each direction of the field. An element's sites are numbered in the structure's order.", "The listed frequencies are harmonic, at Γ and transverse, with each degenerate set given once. Stability away from Γ wasn't calculated.", "The remaining notes are on the crystal's structure and ground state.", "r²SCAN binds monovalent Cu in oxides too weakly against divalent Cu and the metal, by about 0.1 eV for each Cu atom in our test against measurement. So it makes Cu₂O unstable against CuO and Cu, though the real one is stable.", "r²SCAN can choose the wrong magnetic order, or give one to a crystal that really has none."], "caution": "The crystal's structure or ground state is in some doubt; see the notes after the results.", "values": {"static_permittivity": 7.37, "electronic_permittivity": 3.36, "ionic_permittivity": 4.01, "refractive_index": 1.83, "principal_refractive_indices": [1.704, 1.856, 1.931], "birefringence": 0.226, "reflectance_below_the_gap": 0.086, "electronic_polarisability_Å3_per_formula_unit": 14.9, "static_permittivity_tensor": [[6.85, 0, 0.89], [0, 8.83, 0], [0.89, 0, 6.42]], "electronic_permittivity_tensor": [[3.15, 0, 0.27], [0, 3.73, 0], [0.27, 0, 3.2]], "born_charges_e": [{"site": "Ca", "mean": 2.6, "tensor": [[2.39, 0, -0.11], [0, 2.44, 0], [0.09, 0, 2.96]]}, {"site": "Cu", "mean": 1.84, "tensor": [[1.2, -0.05, 0.36], [-0.35, 2.51, -0.26], [0.04, 0.02, 1.81]]}, {"site": "Se", "mean": 2.79, "tensor": [[2.5, 0.02, 0.63], [0.45, 3.62, 0.08], [1.0, -0.29, 2.25]]}, {"site": "O1", "mean": -1.7, "tensor": [[-1.18, -0.62, 0.03], [-0.97, -2.67, 0.11], [-0.25, -0.33, -1.25]]}, {"site": "O2", "mean": -1.75, "tensor": [[-1.74, 0.77, -0.07], [1.26, -2.25, 0.2], [-0.53, 0.37, -1.26]]}, {"site": "O3", "mean": -1.56, "tensor": [[-1.37, -0.02, -0.71], [-0.16, -1.17, 0.26], [-0.28, 0.32, -2.12]]}], "infrared_active_frequencies_cm-1": [59, 73, 91, 127, 129, 150, 154, 170, 178, 197, 205, 224, 234, 263, 281, 295, 306, 318, 383, 387, 491, 492, 531, 555, 640, 646, 721, 741, 834, 864], "permittivity_that_each_adds": [0.0, 0.03, 0.0, 0.01, 0.09, 0.19, 0.28, 0.26, 0.47, 0.01, 0.02, 0.68, 0.05, 0.05, 0.37, 0.03, 0.17, 0.0, 0.04, 0.19, 0.0, 0.06, 0.15, 0.0, 0.07, 0.51, 0.2, 0.03, 0.07, 0.0], "other_optical_frequencies_cm-1": [50, 79, 91, 115, 125, 129, 156, 168, 182, 186, 225, 254, 259, 283, 284, 381, 382, 430, 433, 524, 525, 640, 640, 742, 743, 864, 869], "highest_polar_longitudinal_frequency_cm-1": 877}, "structure": {"cell": {"a": 7.808, "b": 5.124, "c": 14.175, "beta": 89.73}, "sites": [["Ca", "4e", 0, 0.0669, 0.25], ["Cu", "4a", 0, 0, 0], ["Se", "8f", 0.148, 0.4989, 0.0974], ["O", "8f", 0.0483, 0.2039, 0.6114], ["O", "8f", 0.0272, 0.2926, 0.4135], ["O", "8f", 0.2041, 0.428, 0.2076]], "relaxed_in": "r²SCAN", "starting_structure": "a calculated one from the Open Quantum Materials Database"}, "ground_state": {"method": "r²SCAN", "program": "dft", "energy_above_hull_meV_per_atom": 4, "magnetic_order": "antiferromagnetic"}, "notes_on_the_results": {"notes": ["Of the 4.01 that the ions add to the mean permittivity, 0.68 comes from the vibration at 224 cm⁻¹ (kinetic energy 67% Ca and 23% O), 0.51 from that at 646 cm⁻¹ (84% O and 16% Se) and 0.47 from that at 178 cm⁻¹ (37% Ca, 30% Cu and 25% Se). The lowest vibration that adds 0.1 or more is at 150 cm⁻¹ (33% O, 31% Ca and 30% Cu), and adds 0.19. The polar vibrations' mean frequency, weighted by what each adds and taken over inverse squares, is 228 cm⁻¹. That leaves out those under 129 cm⁻¹, which together add only 0.04.", "The lowest optical vibration's kinetic energy is 45% Se, 36% O and 19% Ca, and the highest one's 84% O and 15% Se.", "The structure's symmetry forbids piezoelectricity.", "For comparison, the crystal was relaxed again and calculated wholly in PBEsol, with a U of 7 eV on Cu. Its volume there is 0.9% smaller. Its gap on the k-mesh is then 1.87 eV. That gives a mean electronic permittivity of 4.01 and a static one of 8.59, with the lowest vibration at 48 cm⁻¹. That relaxation, and any run in PBEsol with phonons or Berry phases, count in this record's times, but not in its values.", "The remaining notes are on the crystal's structure and ground state.", "Without a U, the gap in r²SCAN of a compound with moments on an open d shell can be several times too narrow."]}, "run_times": {"this_property": ["r²SCAN finite-difference Γ-point phonons with their ground state (40 atoms, 30 k-points, spin-polarised): 85 min on 16 vCPUs (Intel Xeon).", "r²SCAN single point with Berry-phase polarisation, 61 runs (40 atoms, 48 k-points, spin-polarised): 48 s to 3.6 min each on 16 vCPUs, summing to 1.8 h.", "HSE06 single point (40 atoms, 8 k-points, spin-polarised): 77 s on 16 vCPUs (Intel Xeon).", "HSE06 DFPT permittivity and Born charges with their ground state (40 atoms, 8 k-points, further k-points of its own for the field's response, spin-polarised): 14 min on 32 vCPUs (Intel Xeon).", "PBEsol+U single point, 3 runs (40 atoms, spin-polarised): from 12 s (16 k-points) to 32 s (80 k-points) on 16 vCPUs (AMD EPYC), summing to 61 s.", "PBEsol+U search for the lowest filling of the orbitals (40 atoms, 6 k-points, spin-polarised, light settings): 28 s on 4 vCPUs (AMD EPYC).", "PBEsol+U relaxation (40 atoms, 16 k-points, spin-polarised, 6 steps): 18 s on 16 vCPUs (AMD EPYC).", "PBEsol+U single point with band energies, 3 runs (40 atoms, 80 k-points, spin-polarised): from 62 s (bands at 23 k-points) to 1.8 min (bands at 78 k-points) on 16 vCPUs (AMD EPYC), summing to 3.9 min.", "PBEsol+U DFPT Γ-point phonons, permittivity and Born charges with their ground state (40 atoms, 30 k-points, further k-points of its own for the field's response, spin-polarised): 38 min on 16 vCPUs (Intel Xeon).", "Together these used 70 vCPU-hours."]}}